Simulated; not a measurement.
{"series": "Core levels after adsorption of SiH2 on Si(100)", "what_changes": "how the surface is ended", "about": "These values are gathered from the members' own records, and the series may have further members that aren't given here. A pair of members is compared in the methods that have both. The methods disagree on it if two put it in opposite orders, each by more than any stated margin, and it's otherwise too close to tell if one is within that margin. Signs are counted likewise. A percentage is null where the mean size is within the margin. Agreement between methods doesn't show that they're right.", "quantities": [{"quantity": "Si 2p3/2 binding energy from the clean face's vacuum level, in eV", "methods_and_checks": ["Plane-wave PAW DFT in VASP 6.6.1, as the difference of total energies with and without a core hole, corrected on a surface for the hole's periodic images. Each functional takes the same structure, which r²SCAN+rVV10 in our DFT code relaxed, mostly from a learned potential's proposal. Each element's binding energies are tied to one measured line, so the functionals' agreement on their size shows little, and it's their changes between members that test them. The runs have a frozen core, and on our test molecules r²SCAN's 2p shifts of Al, Si, P and S were on average 6 to 7% larger than all-electron PySCF's, by up to 0.6 eV, and some metals' were off by as large a share or more. A small shift whose initial- and final-state parts nearly cancel can be off by a larger one. A member with unlike atoms of an element gives the sort that its note names. Unless the quantity names an element, that atom can be of another element from one member to the next, as the one that binds comes first. Outside metals each face has its own zero, its vacuum level, so a change of binding energy between faces includes that of their potentials, and spectra wouldn't show it as it stands. Members can differ in their site and coverage, and their own records have the known errors."], "members": [{"member": "bare Si(100), with buckled dimers (p(2×2))", "note": "2p3/2 of Si in SiH2, bonded to 2 H, and to 2 Si of the surface; its sort is unchecked against measurements", "r²SCAN": 104.78, "HSE06": 104.8, "PBEsol": 104.78}, {"member": "Si(100)-(2×1), with one H on each dimer atom", "note": "2p3/2 of Si in SiH2, bonded to 3 H; its sort is unchecked against measurements", "r²SCAN": 104.21, "HSE06": 104.25, "PBEsol": 104.27}, {"member": "Si(100)-(2×1), with one OH and one H on each dimer, and every OH on the same side of the row", "note": "2p3/2 of Si in SiH2, bonded to 2 H, and to O of the surface; its sort is unchecked against measurements", "r²SCAN": 104.38, "HSE06": 104.43, "PBEsol": 104.45}], "agreement": {"margin": 0.1, "all methods": {"on_each_member's_sign": {"agree": 3, "disagree": 0}, "on_each_pair's_order": {"agree": 3, "disagree": 0}}, "HSE06 against r²SCAN": {"on_each_member's_sign": {"agree": 3, "disagree": 0}, "on_each_pair's_order": {"agree": 3, "disagree": 0}, "mean_difference": 0.0367, "mean_absolute_difference_as_percent_of_the_mean_size": 0.0, "mean_absolute_difference_in_changes_between_members_as_percent_of_their_mean_size": 5.3}, "PBEsol against r²SCAN": {"on_each_member's_sign": {"agree": 3, "disagree": 0}, "on_each_pair's_order": {"agree": 3, "disagree": 0}, "mean_difference": 0.0433, "mean_absolute_difference_as_percent_of_the_mean_size": 0.0, "mean_absolute_difference_in_changes_between_members_as_percent_of_their_mean_size": 12.3}}}, {"quantity": "shift from free SiH2's Si bonded to 2 H, in eV", "methods_and_checks": ["Plane-wave PAW DFT in VASP 6.6.1, as the difference of total energies with and without a core hole, corrected on a surface for the hole's periodic images. Each functional takes the same structure, which r²SCAN+rVV10 in our DFT code relaxed, mostly from a learned potential's proposal. Each element's binding energies are tied to one measured line, so the functionals' agreement on their size shows little, and it's their changes between members that test them. The runs have a frozen core, and on our test molecules r²SCAN's 2p shifts of Al, Si, P and S were on average 6 to 7% larger than all-electron PySCF's, by up to 0.6 eV, and some metals' were off by as large a share or more. A small shift whose initial- and final-state parts nearly cancel can be off by a larger one. A member with unlike atoms of an element gives the sort that its note names. Unless the quantity names an element, that atom can be of another element from one member to the next, as the one that binds comes first. Outside metals each face has its own zero, its vacuum level, so a change of binding energy between faces includes that of their potentials, and spectra wouldn't show it as it stands. Members can differ in their site and coverage, and their own records have the known errors."], "members": [{"member": "bare Si(100), with buckled dimers (p(2×2))", "note": "2p3/2 of Si in SiH2, bonded to 2 H, and to 2 Si of the surface; counted from free SiH2's Si bonded to 2 H; its sort is unchecked against measurements", "r²SCAN": -3.5, "HSE06": -3.51, "PBEsol": -3.64}, {"member": "Si(100)-(2×1), with one H on each dimer atom", "note": "2p3/2 of Si in SiH2, bonded to 3 H; counted from free SiH2's Si bonded to 2 H; its sort is unchecked against measurements", "r²SCAN": -4.08, "HSE06": -4.06, "PBEsol": -4.15}, {"member": "Si(100)-(2×1), with one OH and one H on each dimer, and every OH on the same side of the row", "note": "2p3/2 of Si in SiH2, bonded to 2 H, and to O of the surface; counted from free SiH2's Si bonded to 2 H; its sort is unchecked against measurements", "r²SCAN": -3.9, "HSE06": -3.88, "PBEsol": -3.96}], "agreement": {"margin": 0.1, "all methods": {"on_each_member's_sign": {"agree": 3, "disagree": 0}, "on_each_pair's_order": {"agree": 3, "disagree": 0}}, "HSE06 against r²SCAN": {"on_each_member's_sign": {"agree": 3, "disagree": 0}, "on_each_pair's_order": {"agree": 3, "disagree": 0}, "mean_difference": 0.01, "mean_absolute_difference_as_percent_of_the_mean_size": 0.4, "mean_absolute_difference_in_changes_between_members_as_percent_of_their_mean_size": 5.2}, "PBEsol against r²SCAN": {"on_each_member's_sign": {"agree": 3, "disagree": 0}, "on_each_pair's_order": {"agree": 3, "disagree": 0}, "mean_difference": -0.09, "mean_absolute_difference_as_percent_of_the_mean_size": 2.4, "mean_absolute_difference_in_changes_between_members_as_percent_of_their_mean_size": 13.8}}}]}